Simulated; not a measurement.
{"formula": "BaPtAsO6", "space_group": "P312", "property": "surface energy and work function", "of": {"face": "(0 0 0 1)", "termination": "half a plane of Ba, with 3 O at 1.85 Å beneath it as cut"}, "method": {"name": "r²SCAN on a slab", "program": "dft", "known_error": "In our r²SCAN tests on four faces of Fe and Ni, work functions were 0.25 to 1.0 eV too low, and Fe's mean surface energy matched measurement; other magnets' are untested."}, "notes": ["The slab was started in the crystal's magnetic order, and no other was tried at the face.", "The surface stress is rough: in our test on one face of a metal, it went from 0.8 to 1.9 N/m with the mesh and the thickness.", "The cut leaves half of one plane on each side, and a face that ends in a whole plane can have very different values.", "The cut breaks 13.4 Ba–O (2.66 to 2.71 Å) bonds per nm², for the two new faces together.", "The slab is bare and stoichiometric. A learned potential (PET-OMat) chose its cut and starting positions, from which r²SCAN relaxed it. A reconstruction may have been missed, and no other thickness was tried.", "The values leave out spin–orbit coupling.", "The remaining notes are on the crystal's structure and ground state.", "Without a U, r²SCAN can turn an insulating oxide or halide with moments into a metal.", "r²SCAN can give a metal moments that are too large, or that the real one lacks, and can choose the wrong order."], "caution": "The crystal's structure or ground state is in some doubt; see the notes after the results.", "structure": {"cell": {"a": 5.089, "c": 5.825}, "sites": [["Ba", "1a", 0, 0, 0], ["Pt", "1d", "1/3", "2/3", 0.5], ["As", "1f", "2/3", "1/3", 0.5], ["O", "6l", 0.3887, 0.0195, 0.6814]], "relaxed_in": "r²SCAN", "starting_structure": "a calculated one from the Alexandria database", "slab": {"atoms": 36, "thickness_A": 11.6, "surface_cell": {"a": 5.14, "b": 8.73, "gamma": 90.0}}}, "values": {"surface_energy_J_per_m2": 0.86, "work_function_eV": 2.99, "tensile_surface_stress_averaged_over_directions_N_per_m": -0.5, "outer_atoms_move_out_from_slab_middle_A": {"Ba": -0.44}}, "ground_state": {"method": "r²SCAN", "program": "dft", "energy_above_hull_meV_per_atom": 75, "magnetic_order": "ferromagnetic", "kind_of_order_is_decided_in_this_method": false}, "notes_on_the_results": {"notes": ["The slab has a gap of 0.18 eV, at whose middle the Fermi level is taken.", "The remaining notes are on the crystal's structure and ground state.", "The magnetic order is undecided, since the lowest states are too close to rank with confidence.", "A distortion to a lower symmetry strains the crystal by up to 1.5% and shifts atoms by up to 0.04 Å, which is averaged out in the structure that is given."]}, "run_times": {"this_property": ["The learned potential PET-OMat, first guess at the structure, which DFT may not use (9 atoms): 13 s on 4 vCPUs (AMD EPYC).", "The learned potential PET-OMat, screening and relaxations of candidate slabs, 3 runs (at most 96 atoms): from 1.8 min (1 face) to 6.4 min (13 faces) on 16 vCPUs, summing to 11 min.", "r²SCAN relaxation in a fixed cell, 4 runs (spin-polarised, cell with vacuum): from 97 s (36 atoms, 40 k-points, 8 steps) to 6.6 min (54 atoms, 32 k-points, 9 steps) on 16 vCPUs, summing to 17 min.", "r²SCAN single point, 8 runs (spin-polarised): from 75 s (36 atoms, 77 k-points, cell with vacuum) to 11 min (54 atoms, 55 k-points, cell with vacuum) on 16 vCPUs, summing to 32 min.", "r²SCAN single point with band energies, 2 runs (spin-polarised, cell with vacuum): 1.8 min (36 atoms, 77 k-points, bands at 22 k-points) and 7.2 min (27 atoms, 110 k-points, bands at 38 k-points) on 16 vCPUs.", "Together these used 18 vCPU-hours.", "These runs were for 4 cuts of its faces together."]}}